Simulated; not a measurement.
{"formula": "BaPt", "space_group": "P6_3/mmc", "property": "orbital make-up of the electronic states", "method": {"name": "r²SCAN, with Löwdin's projections of the states", "program": "our DFT code", "known_error": "In our tests on 61 crystals, our DFT code and VASP agreed within 0.05 eV on a centre and 1 point on a share nine times in ten, but another choice of orbitals often changes a share by 10 to 60% of itself, and typically moves a centre by 0.1 eV, or by 0.3 for an early metal's d and 0.7 for a metal's p."}, "notes": ["Our DFT code projects the states on free atoms' orbitals, made orthogonal by Löwdin's method, and our own script averages over energy, so counts and shares are approximate.", "A shell's centre is the mean energy of the middle 80% of its filled states, over all its element's atoms, and its marks are the means around their 10% and 90% points. Its count includes its share of the bonds, so a formally empty shell has one too.", "Energies are from the Fermi level, and states are counted down to −12 eV, or −17 for Ba 5p. A shell may have gaps between its marks, so its centre is a mean and needn't be a level. Weight in a distant band can pull a mark far out, and the centre too.", "Densities of states are of both spins, and are converged to about 5%, except beside narrow peaks and in dips. Those at the Fermi level are averaged over about 0.1 eV, so beside a steep edge they take in its tail.", "The rest of the states lies in shells that aren't named, such as most elements' outer s, or in no orbital, as between the atoms. Most metals' empty p shells aren't projected on, so their neighbours' counts and shares take in part of that weight.", "The empty d shell of Ba is projected on for the shares, and not for the counts.", "The d shell of Ba is wide enough to take in part of the neighbours' states, so its weight at the Fermi level can be too high.", "These states are calculated without spin–orbit coupling, which would split Ba 5p and Pt 5d."], "caution": "The crystal's structure or ground state is in some doubt; see the notes after the results.", "values": {"filled_shells": {"Ba 5p": {"electrons_per_atom": 6.0, "centre_eV": -13.89, "lower_mark_eV": -14.3, "upper_mark_eV": -13.5}, "Pt 5d": {"electrons_per_atom": 9.4, "centre_eV": -2.82, "lower_mark_eV": -3.9, "upper_mark_eV": -1.6}}, "states_at_the_fermi_level_per_eV_per_atom": 0.25, "mean_states_per_eV_per_atom_in_ranges_from_the_fermi_level": {"−1.5 to 0 eV": 0.47, "−0.3 to 0 eV": 0.22, "0 to 0.3 eV": 0.39, "0 to 1.5 eV": 0.64}, "shares_at_the_fermi_level_percent": {"Ba 5d": 57, "Pt 5d": 12, "the rest": 32}, "states_at_the_fermi_level_per_eV_per_atom_of_its_element": {"Ba 5d": 0.28, "Pt 5d": 0.058}}, "structure": {"cell": {"a": 5.082, "c": 5.452}, "sites": [["Ba", "2c", "1/3", "2/3", 0.25], ["Pt", "2a", 0, 0, 0]], "relaxed_in": "r²SCAN", "starting_structure": "a measured one from the Crystallography Open Database"}, "ground_state": {"method": "r²SCAN", "program": "our DFT code", "energy_above_hull_meV_per_atom": 0, "magnetic_order": "none"}, "notes_on_the_results": {"notes": ["Within 1.5 eV of the Fermi level the density of states, per eV and atom and averaged over about 0.1 eV, is highest (1.24) at +1.35 eV. Within 1.5 eV of the Fermi level it is lowest (0.18) at −0.85 eV.", "The remaining notes are on the crystal's structure and ground state.", "Learned potentials relaxed some other structures of this formula and put them higher, and DFT didn't calculate them, so one may still be lower."]}, "run_times": {"this_property": ["Our DFT code, r²SCAN single point with density of states, 2 runs (4 atoms, 448 k-points, 2,700-point k-mesh for the density of states): 28 to 29 s each on 4 vCPUs (AMD EPYC).", "Of these, the runs added for the analysis of the shells used 1.9 vCPU-minutes.", "Of these, the runs added for the analysis of the Fermi level used 1.9 vCPU-minutes."]}}